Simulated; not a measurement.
{"formula": "CsSrTaS4", "space_group": "P2_1/m", "property": "refractive index and optical absorption", "method": {"name": "r²SCAN+rVV10 by independent particles, moved to HSE06's gap, without excitons, local fields, phonons or spin–orbit coupling", "program": "dft", "known_error": "In our tests on 54 crystals with direct gaps over 1.2 eV, it missed the refractive index measured below the gap by 3% on average, while Abbe numbers were about a quarter too high, and absorption near the edge was often only half the measured."}, "notes": ["The onsets share the error of HSE06's gap. In our tests on 150 semiconductors to which it gave 1 to 4 eV, HSE06 missed the measured gap by 0.3 eV on average, and was up to about 1 eV too narrow in ionic ones.", "Coordinates of k are in the reciprocal axes of the conventional cell.", "The remaining notes are on the crystal's structure and ground state.", "The gap in r²SCAN+rVV10 is typically 20 to 30% too narrow, by our tests."], "structure": {"cell": {"a": 6.946, "b": 6.957, "c": 9.456, "beta": 108.3}, "sites": [["Cs", "2e", 0.2199, 0.25, 0.4344], ["Sr", "2e", 0.2697, 0.25, 0.9524], ["Ta", "2e", 0.7094, 0.25, 0.823], ["S", "2e", 0.9052, 0.25, 0.0643], ["S", "2e", 0.9062, 0.25, 0.6713], ["S", "4f", 0.5038, 0.006, 0.2172]], "relaxed_in": "r²SCAN+rVV10", "starting_structure": "a calculated one from the Alexandria database"}, "values": {"refractive_index_at_long_wavelengths": 2.11, "electronic_permittivity": 4.45, "refractive_index_at_589_nm": 2.21, "refractive_index_at_589_nm_by_polarisation": {"nearly perpendicular to the ab plane": 2.18, "along b": 2.21, "at 3° from a": 2.24}, "birefringence_at_long_wavelengths": 0.047, "birefringence_at_589_nm": 0.058, "abbe_number": 14, "onset_of_direct_absorption_at_1_per_μm_eV": 3.78, "onset_above_band_gap_eV": 0.27, "onset_of_direct_absorption_at_10_per_μm_eV": 3.95, "direct_absorption_at_589_nm_per_μm": 0, "efficiency_of_an_ideal_solar_cell_0.5_μm_thick_by_direct_absorption_percent": 0.4}, "ground_state": {"method": "r²SCAN+rVV10", "program": "dft", "energy_above_hull_meV_per_atom": 0, "magnetic_order": "none"}, "notes_on_the_results": {"notes": ["Every transition is moved up by 0.63 eV, which makes the least direct gap 3.55 eV, as in HSE06. The band gap in HSE06 is 3.51 eV, and without phonons nothing is absorbed between the two.", "The transition across r²SCAN+rVV10's least direct gap, at a point near k = (0.12, 0, 0.02), is weak: its Kane energy 2|p|²/m is 0.02 eV, as a mean over polarisations. The first transition at that point whose mean Kane energy is 1 eV or more lies 0.46 eV higher.", "Some polarisation reaches 1 per μm at 3.76 eV, and at 4.00 eV all of them do, a spread of 0.24 eV. The first polarisation lies along b and the last at 29° from a, 90° apart.", "Up to 11 eV, the mean ε₂, smoothed by 0.1 eV, has 5 peaks, of which the lowest in energy and the most prominent are 6.4 at 4.6 eV, 5.7 at 5.4 eV, 4.0 at 6.1 eV and 5.0 at 7.5 eV."]}, "run_times": {"this_property": ["HSE06 single point with band energies (14 atoms, 24 k-points, bands at 6 k-points): 28 s on 16 vCPUs (Intel Xeon).", "r²SCAN+rVV10 single point with independent-particle optics (14 atoms, 40 k-points, 152 bands, k·p interpolation between the k-points): 2.7 min on 4 vCPUs (Intel Xeon).", "r²SCAN+rVV10 single point with independent-particle optics (14 atoms, 40 k-points, 1 k-point for the optics, 52 empty bands): 68 s on 4 vCPUs (Intel Xeon).", "Together these used 23 vCPU-minutes."]}}